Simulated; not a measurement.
{"material": "amorphous Si₂N₂O", "defect": "Sb in place of Si", "method": "These results are calculated by density functional theory, in the hybrid HSE06 unless a key names another functional. The film is modelled by 6 periodic cells, with no surface, which were chosen from 32 for a low energy, a wide gap and few dangling bonds. First the learned potential PET-MAD-S 1.6 quenched 1 from the melt at about 60 K/ps, with springs to keep hot anions from pairing; learned NEP potentials quenched 5 from the melt at about 4 K/ps and a chosen density, with springs against gas molecules, and the learned PET-MAD-S 1.6 annealed those. r²SCAN then aged each by keeping whichever of over 100 local disturbances lowered it, and r²SCAN+rVV10 relaxed it to zero stress. Plain r²SCAN then relaxed its atoms once more. Each site is a random Si atom of a cell. The film only relaxes about the defect, and isn't melted or annealed with it, so an impurity that was there during growth may be bonded otherwise. Our plane-wave PAW DFT code relaxed each charge at fixed volume and spin, first in r²SCAN (500 eV) from distorted starts and from the neighbouring charges' structures, and then in HSE06 (450 eV) from the best of those, at the k-point (¼, ¼, ¼), with Γ too for the band edges. Spin–orbit coupling and zero-point motion are left out. Charged cells have Kumagai and Oba's correction, and vertical levels that of Gake et al., both in our own code, with the film's dielectric constants from perturbation theory in r²SCAN, at Γ in one to three of its cells.", "known_error": "In our tests, mostly on vacancies, H and main-group guests in oxides and nitrides, a site's thermodynamic level in HSE06 moved by 0.05 eV in VASP at the same structures (root mean square), by 0.2 in a cell four times as large, and by 0.2 with 60% more starts, which moved a mean of six sites by 0.1. Most hardly moved, and a few by 1 eV or more. Those starts moved HSE06's vertical levels by 0.4 eV, and formation energies in both HSE06 and r²SCAN by 0.2, apart from two sites in Si₃N₄. Where we compared them, HSE06's gaps of such cells lay from about 1.5 eV under measured ones (SiO₂ and AlN) to about 1 over (Nb₂O₅), so whether a level near an edge is in a real film's gap isn't settled.", "check_against_measurements": "We found no measured level of an identified defect in an amorphous nitride. In HSE06, eleven vertical levels in amorphous oxides were 0.9 eV from measured absorption, photoemission and detrapping energies (root mean square), which misses our bar of 0.6, though an absorption also has the attraction that these leave out. The error in a change was 1.2 eV, against 2.1 for predicting none. HSE06's thermodynamic levels in two silicate glasses failed against redox potentials in melts: under 80% of pairs were in order, and changes were worse than predicting none. A melt compensates each charge and these cells don't, and the errors follow the defect's charge, by about 1 eV for each unit.", "definitions": "A level is the Fermi level at which two relaxed charges are equal in energy, whatever barrier lies between them. A vertical level keeps the atoms of its first charge, and has no attraction between electron and hole. Each method's edges are its own highest filled and lowest empty levels of the same cell with nothing added. They can be tail states, and they and the film's own traps can lie on the miscoordinated atoms that a fast quench leaves. U is the level at which a charge gains an electron less that at which it loses one. It is given only at sites where every carrier is on or beside the defect, and the spin on the Sb changes in both steps with no bond between anions made or broken, so its mean needn't be the difference of the mean levels. A carrier counts as spread if under about half of it lies in a sphere of 15 atoms' volume. So small a cell can't hold a shallow, hydrogen-like state. A state with no unpaired electron is spin-restricted. Each method has its own state of each charge, which is the lowest that it found, except that one with a spread carrier has to be 0.7 eV lower to count, and one with a carrier trapped elsewhere 0.5 eV. Charges that weren't tried can be lower, as the film itself can trap further carriers. A bond is any contact within 0.45 Å of the covalent radii's sum that no third atom bridges at over 80°. Formation energies have the Fermi level at the method's own valence edge, and exchange atoms with rhombohedral Sb and Si. They leave out what the glass itself gained, where undoing the defect shows a gain. If the Sb held all the change, its formal valence would be the charge plus 4. An atom's spin or share is that in its Voronoi cell.", "charges_tried": ["+1", "0", "−1"], "site": "4 of 6", "place_angstrom": [1.26, 0.34, 7.84], "bonds_of_the_Si_that_was_there_in_r2scan": "O at 1.64, N at 1.73, N at 1.73, N at 1.75 Å", "the_host_cells_atoms_by_number_of_bonds_in_r2scan": {"N": {"2": 1, "3": 42, "4": 1}, "O": {"2": 21, "3": 1}, "Si": {"4": 43, "5": 1}}, "structure_before_relaxing_made_from_the_r2scan_host": {"lattice_angstrom": [[10.914, -0.054, 0.13], [-0.053, 10.966, 0.241], [0.13, 0.241, 10.804]], "positions_angstrom": {"N1": [7.07, 7.89, 7.65], "N2": [8.35, 8.56, 3.06], "N3": [9.15, 5.31, 3.82], "N4": [4.66, 2.95, 1.29], "N5": [0.16, 7.31, 9.92], "N6": [0.18, 7.77, 3.77], "N7": [9.4, 1.36, 2.13], "N8": [4.72, 7.59, 9.45], "N9": [7.15, 4.11, 5.3], "N10": [1.96, 6.48, 0.44], "N11": [10.13, 6.5, 1.86], "N12": [2.48, 6.41, 8.42], "N13": [0.32, 10.53, 9.38], "N14": [7.04, 9.57, 5.29], "N15": [10.69, 0.41, 7.08], "N16": [4.58, 2.88, 9.33], "N17": [0.65, 8.8, 1.21], "N18": [1.11, 5.06, 3.79], "N19": [4.57, 0.67, 7.57], "N20": [6.7, 1.43, 5.86], "N21": [6.26, 9.37, 9.93], "N22": [10.74, 10.15, 3.73], "N23": [9.74, 8.45, 8.15], "N24": [2.72, 9.41, 2.91], "N25": [6.81, 4.29, 10.28], "N26": [9.08, 0.67, 4.9], "N27": [0.22, 2.04, 4.36], "N28": [8.83, 8.58, 10.92], "N29": [4.14, 2.86, 6.56], "N30": [2.09, 1.67, 8.58], "N31": [4.63, 4.91, 4.65], "N32": [6.81, 4.12, 2.55], "N33": [9.22, 5.74, 6.67], "N34": [9.28, 2.9, 6.58], "N35": [4.42, 7.42, 1.33], "N36": [1.86, 0.17, 0.3], "N37": [9.03, 4.03, 0.93], "N38": [4.16, 11.0, 5.42], "N39": [3.83, 0.69, 2.48], "N40": [4.1, 5.25, 10.42], "N41": [7.07, 0.14, 3.15], "N42": [5.15, 9.08, 3.41], "N43": [2.75, 3.19, 3.56], "N44": [4.99, 5.14, 7.8], "O45": [4.12, 9.87, 0.55], "O46": [9.26, 8.27, 5.68], "O47": [2.71, 5.19, 6.16], "O48": [7.08, 1.91, 0.96], "O49": [8.5, 10.62, 9.13], "O50": [2.2, 10.32, 7.25], "O51": [0.53, 4.55, 7.42], "O52": [0.39, 3.21, 2.02], "O53": [0.66, 7.03, 6.59], "O54": [3.16, 6.91, 3.8], "O55": [2.4, 3.08, 10.89], "O56": [7.64, 10.5, 0.95], "O57": [7.62, 6.35, 1.67], "O58": [9.33, 3.99, 8.99], "O59": [6.92, 3.19, 7.84], "O60": [5.27, 2.46, 3.88], "O61": [7.24, 6.82, 5.12], "O62": [8.61, 6.26, 9.69], "O63": [4.64, 9.01, 7.33], "O64": [10.91, 2.27, 10.65], "O65": [2.31, 8.95, 9.78], "O66": [3.49, 5.1, 2.18], "Si67": [10.14, 1.57, 5.9], "Si68": [4.92, 8.69, 10.79], "Si69": [10.18, 0.81, 3.57], "Si70": [3.12, 10.66, 1.51], "Si71": [9.83, 4.28, 7.47], "Si72": [10.1, 2.67, 1.21], "Si73": [4.06, 10.4, 3.85], "Si74": [8.49, 4.71, 10.17], "Si75": [4.24, 4.56, 6.29], "Si76": [7.34, 8.14, 6.09], "Si77": [5.95, 3.99, 4.05], "Si78": [0.45, 7.12, 0.78], "Si79": [3.76, 2.05, 8.1], "Si80": [3.02, 5.13, 3.75], "Si81": [7.46, 0.29, 4.84], "Si82": [9.49, 7.61, 9.65], "Si83": [1.08, 3.31, 3.5], "Si84": [1.27, 9.93, 10.63], "Si85": [4.96, 1.43, 6.0], "Si86": [6.85, 9.4, 3.58], "Si87": [3.91, 3.59, 10.72], "Si88": [3.82, 10.33, 7.02], "Si89": [7.53, 2.85, 6.39], "Si90": [4.01, 2.37, 2.79], "Si91": [1.83, 7.37, 9.63], "Si92": [4.12, 6.09, 8.93], "Si93": [8.19, 5.49, 5.26], "Si94": [9.91, 10.19, 8.44], "Si95": [7.82, 0.76, 1.75], "Si96": [9.74, 8.76, 4.12], "Si97": [0.96, 9.08, 2.88], "Si98": [5.79, 8.5, 8.45], "Si99": [8.3, 4.97, 2.28], "Si100": [8.69, 7.56, 1.66], "Si101": [5.88, 3.93, 8.82], "Si102": [3.5, 6.02, 0.91], "Si103": [1.57, 5.78, 7.13], "Si104": [6.31, 3.32, 1.07], "Si105": [1.55, 1.88, 10.25], "Si106": [3.93, 7.98, 2.88], "Si107": [10.0, 7.32, 6.88], "Si108": [7.79, 9.88, 10.4], "Si109": [10.73, 6.05, 3.49], "Sb110": [1.26, 0.34, 7.84]}}, "gap_in_hse06_ev": 4.78, "gap_in_r2scan_ev": 3.81, "levels": [{"charges": "+1/0", "above_valence_edge_in_hse06_ev": 1.38, "below_conduction_edge_in_hse06_ev": 3.39, "above_valence_edge_in_r2scan_ev": 0.63}, {"charges": "0/−1", "above_valence_edge_in_hse06_ev": 1.8, "below_conduction_edge_in_hse06_ev": 2.97, "above_valence_edge_in_r2scan_ev": 1.14}], "vertical_levels": [{"from_charge": "+1", "to_charge": "0", "above_valence_edge_in_hse06_ev": 2.98, "below_conduction_edge_in_hse06_ev": 1.8}, {"from_charge": "0", "to_charge": "+1", "above_valence_edge_in_hse06_ev": 0.04, "below_conduction_edge_in_hse06_ev": 4.74}, {"from_charge": "0", "to_charge": "−1", "above_valence_edge_in_hse06_ev": 3.16, "below_conduction_edge_in_hse06_ev": 1.62}], "u_by_charge_in_hse06_ev": {"0": 0.42}, "states_in_hse06": [{"charge": "+1", "unpaired_electrons": 0, "lowest_of_the_charges_tried_at_fermi_levels": "below 1.38 eV", "formation_energy_in_r2scan_ev": 4.92, "correction_included_in_hse06_ev": 0.44, "bonds_of_the_added_Sb": "O at 1.89, N at 1.95, N at 1.95, N at 1.97 Å", "other_minima": [{"uncorrected_energy_over_this_in_hse06_ev": 0.86, "unpaired_electrons": 2, "carriers": "some trapped elsewhere in the film"}], "unpaired_electrons_tried_in_either_method": [0, 2], "starts": {"HSE06": 2, "r²SCAN": 14}, "largest_force_ev_per_angstrom": 0.017, "relaxed_positions_of_atoms_that_moved_over_0.15_angstrom": {"N15": [10.54, 0.33, 6.99], "N30": [2.17, 1.84, 8.64], "O50": [2.31, 10.02, 7.0], "O63": [4.8, 9.02, 7.26], "Si88": [3.94, 10.29, 6.88]}}, {"charge": "0", "unpaired_electrons": 1, "carriers": "on or beside the defect", "lowest_of_the_charges_tried_at_fermi_levels": "above 1.38 eV and below 1.80 eV", "formation_energy_in_r2scan_ev": 5.54, "bonds_of_the_added_Sb": "O at 1.99, N at 2.02, N at 2.05, N at 2.07 Å", "atoms_with_most_spin": [{"atom": "Sb110", "spin": 0.38}, {"atom": "N30", "spin": 0.2, "from_the_added_atom_angstrom": 2.1, "bonds": "Si at 1.73, Si at 1.74, Sb at 2.05 Å"}, {"atom": "N15", "spin": 0.17, "from_the_added_atom_angstrom": 2.0, "bonds": "Si at 1.73, Si at 1.74, Sb at 2.02 Å"}, {"atom": "O50", "spin": 0.15, "from_the_added_atom_angstrom": 2.0, "bonds": "Si at 1.63, Sb at 1.99 Å"}], "unpaired_electrons_tried_in_either_method": [1], "starts": {"HSE06": 1, "r²SCAN": 12}, "largest_force_ev_per_angstrom": 0.031, "relaxed_positions_of_atoms_that_moved_over_0.15_angstrom": {"N15": [10.41, 0.29, 6.93], "N26": [8.98, 0.77, 4.78], "N30": [2.19, 1.89, 8.7], "O50": [2.34, 9.81, 7.1], "O55": [2.47, 3.07, 11.04], "O63": [4.89, 9.02, 7.25], "Si88": [3.91, 10.22, 6.94], "Sb110": [1.4, 0.46, 7.46]}}, {"charge": "−1", "unpaired_electrons": 0, "carriers": "on or beside the defect", "lowest_of_the_charges_tried_at_fermi_levels": "above 1.80 eV", "formation_energy_in_r2scan_ev": 6.69, "correction_included_in_hse06_ev": 0.09, "bonds_of_the_added_Sb": "O at 2.00, N at 2.02, N at 2.07 Å", "other_minima": [{"uncorrected_energy_over_this_in_hse06_ev": 0.15, "unpaired_electrons": 0}], "unpaired_electrons_tried_in_either_method": [0, 2], "starts": {"HSE06": 2, "r²SCAN": 19}, "largest_force_ev_per_angstrom": 0.038, "relaxed_positions_of_atoms_that_moved_over_0.15_angstrom": {"N13": [0.15, 10.69, 9.62], "O50": [2.31, 10.0, 7.12], "O63": [4.82, 8.94, 7.29], "Si88": [3.91, 10.2, 6.98], "Si94": [10.02, 10.3, 8.54], "Si105": [1.5, 1.75, 10.17], "Sb110": [1.62, 0.89, 6.77]}}]}